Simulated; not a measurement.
{"formula": "RbFeF4", "space_group": "P4/mbm", "property": "electric field gradients and quadrupole couplings", "method": {"name": "r²SCAN+U (U = 2.5 eV on Fe)", "program": "dft", "known_error": "In our tests on 74 crystals, none a known magnet or with a U, 83 quadrupole couplings lay typically 10% from the measured ones, but small ones can be far off, and in four salts with nearly degenerate d orbitals Fe's Mössbauer splittings were mostly 1.6 to 3 times too large."}, "notes": ["The gradients are for atoms at rest. Vzz is the tensor's principal value of largest size. A coupling is the size of eQVzz/h, for the isotope's tabulated quadrupole moment Q (Stone, IAEA, INDC(NDS)-0833, 2021). A site's number counts its element's sites in the structure's order.", "The gradients are those of the magnetic state, whose order, uneven filling of the orbitals or slight distortion can give a site a gradient or an asymmetry that the structure's symmetry forbids. Where it makes a site's atoms differ, the largest is given. An NQR line leaves out the hyperfine field of that order, which would split it.", "The remaining notes are on the crystal's structure and ground state.", "A real form can lie above another if it is made at high pressure or temperature. DFT can also misrank two forms, as r²SCAN puts rutile above anatase, and hcp Co above bcc.", "In our tests on five chlorides and bromides, the gap in r²SCAN with a U was up to 1.5 eV too narrow. We have tested no fluoride, whose gap may be several eV too narrow.", "r²SCAN+U can choose the wrong magnetic order, or give one to a crystal that really has none."], "values": {"sites": {"Rb": {"Vzz_1e21_V_per_m2": 1.06, "asymmetry": 0.21, "Vzz_axis": "along c", "isotope": "87Rb", "quadrupole_coupling_size_MHz": 3.42, "highest_NQR_line_MHz": 1.72}, "Fe": {"Vzz_1e21_V_per_m2": -6.38, "asymmetry": 0.0}, "F1": {"Vzz_1e21_V_per_m2": 5.54, "asymmetry": 0.0}, "F2": {"Vzz_1e21_V_per_m2": 10.8, "asymmetry": 0.12}}}, "structure": {"cell": {"a": 5.363, "c": 6.443}, "sites": [["Rb", "2c", 0, 0.5, 0.5], ["Fe", "2a", 0, 0, 0], ["F", "4e", 0, 0, 0.2934], ["F", "4g", 0.1868, 0.6868, 0]], "relaxed_in": "r²SCAN+U (U = 2.5 eV on Fe)", "starting_structure": "a calculated one from the Materials Project"}, "ground_state": {"method": "r²SCAN+U", "program": "dft", "energy_above_hull_meV_per_atom": 7, "magnetic_order": "antiferromagnetic"}, "notes_on_the_results": {"notes": ["The remaining notes are on the crystal's structure and ground state.", "The crystal lies 7 meV per atom above another structure of this formula, a measured one (COD 1000439) in space group Pbcm."]}, "run_times": {"this_property": ["r²SCAN+U single point with electric field gradients (24 atoms, 100 k-points, spin-polarised): 12 s on 16 vCPUs (AMD EPYC)."]}}